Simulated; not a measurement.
{"formula": "LaNiGa11", "space_group": "C2/m", "property": "optical response and colour of a metal", "method": {"name": "r²SCAN", "program": "dft", "known_error": "In our tests on 21 metals, its reflectance near 633 nm missed the measured one by 4 percentage points in the median, but by 19 to 28 in copper, TiN and AuAl₂, and in an earlier test by 38 in VN."}, "notes": ["The spectrum is that of independent particles, without local fields or spin–orbit coupling. The free electrons' damping isn't calculated, but taken as 0.1 eV. The transitions between bands are smeared by 0.1 eV, and their lifetimes, which would smooth peaks and dips, are left out.", "A reflectance is a flat surface's at normal incidence, and the colour is that of its mirror reflection in daylight. They and ε are means over polarisations. The film is free-standing and has that mean ε, and the sunlight is AM1.5G. The sphere is far smaller than the wavelength, and a value for a range is a mean over photon energy.", "r²SCAN misplaces the f levels of La, so the transitions from or to them are unreliable.", "The lowest plasmon is taken as the first energy at which ε₁ rises through zero with an ε₂ under 2, or under 5 if that zero is sharp. The strongest peak of energy loss can lie far higher. Over 8 eV ε₁ often grazes zero, so the plasmon can be many eV wide, and another zero could have counted. Its energy hasn't been tested against measurement."], "structure": {"cell": {"a": 5.131, "b": 12.117, "c": 7.79, "beta": 106.62}, "sites": [["La", "2a", 0, 0, 0], ["Ni", "2d", 0, 0.5, 0.5], ["Ga", "2c", 0, 0, 0.5], ["Ga", "4e", 0.25, 0.25, 0], ["Ga", "8j", 0.1238, 0.3897, 0.2425], ["Ga", "8j", 0.2132, 0.1719, 0.3712]], "relaxed_in": "r²SCAN", "starting_structure": "a calculated one from the Alexandria database"}, "values": {"unscreened_plasma_energy_of_free_electrons_eV": 5.47, "least_unscreened_plasma_energy_over_polarisations_eV": 4.94, "polarisation_of_plasmon_and_onset": "in the direction in which the crystal conducts best", "lowest_plasmon_eV": 13.76, "interband_onset_eV": null, "reflectance_percent": {"450 nm": 74, "550 nm": 74, "633 nm": 76, "650 nm": 76}, "permittivity_at_633_nm": {"ε1": -24, "ε2": 35}, "interband_ε2": {"0.5 eV": 157, "0.75 eV": 114, "1 eV": 81, "1.25 eV": 70, "1.5 eV": 55, "2 eV": 33, "3 eV": 17, "5 eV": 5.1}, "plasmonic_quality_−ε1/ε2_at_633_nm": 0.71, "colour_CIELAB": {"L*": 89, "a*": 1, "b*": 0, "C*": 1}, "sunlight_absorbed_by_an_opaque_piece_percent": 23, "daylight_through_a_10_nm_film_percent": 11, "width_of_hyperbolic_range_eV": 0.0, "absorption_of_a_small_sphere_in_water_um2_per_um3": {"400 to 700 nm": 7.3, "700 to 1350 nm": 2.0}, "mean_interband_ε2_from_800_to_2500_nm": 91}, "ground_state": {"method": "r²SCAN", "program": "dft", "energy_above_hull_meV_per_atom": 145, "magnetic_order": "none"}, "notes_on_the_results": {"notes": ["The free electrons' plasma energy is 5.47 eV (5.8 nearly perpendicular to the bc plane, 5.6 at 6° from c and 4.9 along b). The plasmon is given for light polarised in the direction in which the crystal conducts best. With the transitions between bands, the lowest plasmon lies at 13.76 eV, where that polarisation's ε₁ rises through zero and ε₂, with the free electrons' part, is 0.19.", "For light polarised in the direction in which the crystal conducts best, the ε₂ of the transitions between bands is already over 1 at 0.3 eV, the lowest energy that is looked at, so no onset is given. A clear window, in which it stays under 1 just above the plasmon, is looked for only where the plasmon lies under 5 eV.", "At 633 nm, depending on the polarisation, the reflectance runs from 72 to 80%, a contrast of 8 points.", "The absorption of a small sphere of it in water has no strong, clear peak between 0.5 and 5 eV, but rises to 49 μm² per μm³ by 5 eV. The sphere's plasmon needs ε₁ near −3.5 and a small ε₂."]}, "run_times": {"this_property": ["r²SCAN single point with independent-particle optics (13 atoms, 324 k-points, 175 bands, k·p interpolation between the k-points): 2.1 min on 16 vCPUs (Intel Xeon)."]}}